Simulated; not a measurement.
{"formula": "Mn3O4", "space_group": "I4_1/amd", "property": "the electronic and static permittivities, Born charges and optical vibrations at Γ", "method": {"name": "the dielectric response, starting from the crystal as relaxed in r²SCAN0", "program": "our DFT code", "run_in": "PBEsol+U", "as_run": ["Perturbation theory here doesn't take r²SCAN0 with spin, so the crystal was relaxed again in PBEsol+U, with a U of 3.9 eV on Mn. Its cell is then 2.3% larger, and its gap on the k-mesh is 1.34 eV."], "in_general": "Perturbation theory gives the electronic permittivity and Born charges, without dispersion corrections. Where it can't take the ground state's functional, the crystal is relaxed in another. Harmonic vibrations give the ions' part. Against measurements, r²SCAN's electronic permittivity was typically 5% off (HSE06's 2%), at worst 31% high or 66% low, and the top frequency 3%. Across 120 crystals, r²SCAN's static permittivity was typically 4% off below 20, and 21% above. Our DFT code gives the electrons' response and force constants. A repeat uses VASP. Our own scripts take slopes where VASP gives only forces or Berry phases, impose symmetry and sum rules, find the modes, and apply Gonze and Lee's formulas.", "caveats": ["In our tests on other crystals, without a U, PBEsol's electronic permittivity was typically 10% above measurement, and more at narrow gaps."]}, "notes": ["Perturbation theory here doesn't take r²SCAN0 with spin, so the crystal was relaxed again in PBEsol+U, with a U of 3.9 eV on Mn. Its cell is then 2.3% larger, and its gap on the k-mesh is 1.34 eV. In our tests on other crystals, without a U, PBEsol's electronic permittivity was typically 10% above measurement, and more at narrow gaps.", "Our DFT code calculated the response to a field and the vibrations at Γ by perturbation theory in PBEsol+U, for the relaxed crystal, in its magnetic order and averaged over that order's domains."], "values": {"electronic_permittivity": 5.7, "static_permittivity": 11.7, "refractive_index": 2.387, "birefringence": 0.309, "lowest_optical_vibration_at_Γ_in_cm⁻¹": 121, "highest_vibration_at_Γ_without_the_longitudinal_shift_in_cm⁻¹": 625, "highest_vibration_at_Γ_with_the_longitudinal_shift_in_cm⁻¹": 672}, "structure": {"origin_choice": 2, "cell": {"a": 5.738, "c": 9.423}, "sites": [["Mn", "4a", 0, 0.75, 0.125], ["Mn", "8d", 0, 0, 0.5], ["O", "16h", 0, 0.0291, 0.2584]], "relaxed_in": "r²SCAN0", "starting_structure": "a measured one from the Crystallography Open Database"}, "notes_on_the_results": {"notes": ["Electronic permittivity ε∞, with the ions held: 6.18 in the plane of a and b and 4.74 along c, with a mean of 5.70. Well below the gap and above the vibrations, the mean gives a refractive index of 2.387, and the birefringence is 0.309, with the lower index for a field along c.", "Born charges in e, as means over directions: Mn1 +2.34, Mn2 +2.89 (principal values +1.96, +2.20 and +4.51), O −2.03 (principal values −2.46, −2.02 and −1.61).", "Static permittivity, with the ions free and the cell held: 11.6 in the plane of a and b and 11.9 along c, with a mean of 11.7. Of the 5.99 that the ions add to the mean, 2.14 comes from the vibration at 489 cm⁻¹ (kinetic energy 66% O and 34% Mn), 1.97 from that at 281 cm⁻¹ (71% O and 29% Mn) and 0.51 from that at 237 cm⁻¹ (55% Mn and 45% O). The lowest vibration that adds 0.1 or more is at 121 cm⁻¹ (80% Mn and 20% O), and adds 0.11. The polar vibrations' mean frequency, weighted by what each adds and taken over inverse squares, is 297 cm⁻¹.", "Optical vibrations at Γ, without the longitudinal shift, run from 121 to 625 cm⁻¹, and number 39. The lowest one's kinetic energy is 80% Mn and 20% O, and the highest one's 100% O. With the field that a long polar wave brings, the highest frequency in any direction is 672 cm⁻¹, and that vibration's kinetic energy is 71% O and 29% Mn."]}, "run_times": {"this_calculation": ["Our DFT code, PBEsol+U single point, 4 runs (14 atoms, spin-polarised): from 6 s (32 k-points, light settings) to 17 s (4×4×4 k-mesh) on 4 vCPUs (AMD EPYC), summing to 47 s.", "Our DFT code, PBEsol+U single point (14 atoms, 245 k-points, spin-polarised): 14 s on 16 vCPUs (AMD EPYC).", "Our DFT code, PBEsol+U search for the lowest filling of the orbitals, 2 runs (14 atoms, 16 k-points, spin-polarised, light settings): 5 s each on 4 vCPUs (AMD EPYC).", "Our DFT code, PBEsol+U relaxation (14 atoms, 4×4×4 k-mesh, spin-polarised, 7 steps): 31 s on 16 vCPUs (AMD EPYC).", "Our DFT code, PBEsol+U single point with band energies, 3 runs (14 atoms, 245 k-points, spin-polarised): from 26 s (bands at 137 k-points) to 55 s (bands at 90 k-points) on 16 vCPUs, summing to 2.1 min.", "Our DFT code, PBEsol+U DFPT Γ-point phonons, permittivity and Born charges with their ground state (14 atoms, 144 k-points, 288-point k-mesh for the field's response in a reduced basis, spin-polarised): 36 min on 16 vCPUs (Intel Xeon).", "Together these used 10 vCPU-hours."]}}